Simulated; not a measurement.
{"material": "amorphous Ca₀.₇Ga₀.₃O₀.₉₉N₀.₁₁ on Ge", "family": "amorphous insulators on silicon, germanium and other cubic channels", "design": {"channel": "Ge", "host": "Ca", "guest": "Ga", "share": 0.3, "nitrogen": 0.1}, "what": "one periodic stack of amorphous Ca₀.₇Ga₀.₃O₀.₉₉N₀.₁₁ and Ge(001), with two interfaces", "formula": "Ca49Ga21Ge88N9O83", "method": "A stack is periodic, with two abrupt interfaces on Ge(001), and has no native oxide, interlayer, hydrogen or fixed charge. The insulator has just enough extra anions to take the electrons of the faces' cut bonds. The insulator was melted and quenched between the faces by the learned potential PET-MAD, with every mass set to 25 u, under restraints that keep the channel whole, its back bonds free of anions, the anions apart and the film unpolarised. Then r²SCAN relaxed it for up to about eight steps at one k-point, with the channel's inner planes held, and lined up the two sides by the potentials at their atoms. The insulator's edges are medians over 6 cells of the glass alone, which PET-MAD quenched and r²SCAN relaxed. They are from PBE0 with 1/ε∞ of exact exchange, in one snapshot of PET-MAD's zero-point and 300 K vibrations. The channel's edges are HSE06's at r²SCAN's lattice, with the valence edge raised as spin–orbit coupling raises r²SCAN's. The code is our DFT code, but for the channel's lattice and spin–orbit shift and the glass's ε∞, which are VASP's.", "check_against_measurements": {"summary": "This method failed its check, against internal photoemission from one group on 12 channels and photoemission from seven groups on silicon. Between channels, a change in the insulator's conduction edge over the channel's valence edge was 0.68 eV off (root mean square), where 0.5 was allowed and predicting no change gives 0.70. A change of insulator was 0.69 eV off for electrons, against 0.64, and 0.87 for holes, against 0.92. Without silica, both were about twice as far off as predicting no change. Against internal photoemission, the conduction edges of insulators other than silica lay 0.5 eV too low on silicon, on average, and 0.5 eV too high on germanium. Barriers for holes were 0.7 eV too high on average, and Al₂O₃'s and HfO₂'s on silicon 0.9 to 2.3 eV too high. Nine of the alloy channels weren't compared, SiGe among them. The channel's gap, which the barrier for electrons subtracts, is unchecked, as are the density, the permittivity and the bonds.", "properties": {}}, "caveats": ["The potential feels no long-range field, and it sets where the ions near the interface end up, and so the interface's dipole. Melting eight pairs again in r²SCAN moved their mean barriers by up to 0.7 eV, and the standard errors leave that out.", "A stack has a gap if r²SCAN gives it over 0.3 eV at its one k-point. The others are averaged in, and the mean is unsound if they are the majority.", "By our own rule, a cell is partly crystallised if its cations' strongest Bragg peak is over half a perfect crystal's. Glassy ones have 0.15 to 0.4 of it, and some lie between.", "The hybrid's gaps of these glasses can miss those of real films by about 2 eV either way. Silica's is 9.9 eV against a measured 8.9 (Afanas'ev and Stesmans, 2000)."], "this_stack": {"electron_barrier_ev": 1.084, "hole_barrier_ev": 2.633, "r2scan_gap_at_one_k_point_ev": 0.556}, "mean_of_all_stacks": {"electron_barrier_ev": 1.642, "hole_barrier_ev": 2.074, "percent_with_a_gap": 80.0}, "partly_crystallised": false, "strongest_bragg_peak_of_the_cations": 0.183, "mean_atom_of_the_channel_faces": {"bonds_to_insulator_anions": 1.812, "bonds_to_insulator_cations": 0.062, "bonds_along_the_face": 0.125, "share_with_under_four_bonds": 0.062}, "largest_force_left_ev_angstrom": 0.354, "quench_ps": 14.4, "structure_from_learned_potential": {"lattice_angstrom": [[11.361, 0.0, 0.0], [0.0, 11.361, 0.0], [0.0, 0.0, 36.658]], "sites_fractional": [["Ge", 0.0178, 0.0337, 0.3908], ["Ge", 0.227, 0.245, 0.3907], ["Ge", 0.9555, 0.4488, 0.3836], ["Ge", 0.2794, 0.7638, 0.3923], ["Ge", 0.4819, 0.9807, 0.3909], ["Ge", 0.7986, 0.2841, 0.3904], ["Ge", 0.5457, 0.5231, 0.3899], ["Ge", 0.7454, 0.7485, 0.3854], ["Ge", 0.1206, 0.3723, 0.3476], ["Ge", 0.3749, 0.1288, 0.3536], ["Ge", 0.1293, 0.8769, 0.3548], ["Ge", 0.3883, 0.6269, 0.3518], ["Ge", 0.6395, 0.3726, 0.3511], ["Ge", 0.8798, 0.1317, 0.349], ["Ge", 0.6182, 0.8765, 0.3486], ["Ge", 0.8816, 0.6243, 0.3494], ["Ge", 0.0006, 0.2499, 0.3081], ["Ge", 0.2502, 0.0028, 0.3129], ["Ge", 0.007, 0.754, 0.3124], ["Ge", 0.2543, 0.5035, 0.3126], ["Ge", 0.5022, 0.2512, 0.3132], ["Ge", 0.75, 0.0017, 0.3118], ["Ge", 0.5011, 0.7494, 0.3095], ["Ge", 0.7526, 0.5026, 0.3101], ["Ge", 0.125, 0.125, 0.2712], ["Ge", 0.375, 0.375, 0.2712], ["Ge", 0.125, 0.625, 0.2712], ["Ge", 0.375, 0.875, 0.2712], ["Ge", 0.625, 0.125, 0.2712], ["Ge", 0.875, 0.375, 0.2712], ["Ge", 0.625, 0.625, 0.2712], ["Ge", 0.875, 0.875, 0.2712], ["Ge", 0.0, 0.0, 0.2324], ["Ge", 0.25, 0.25, 0.2324], ["Ge", 0.0, 0.5, 0.2324], ["Ge", 0.25, 0.75, 0.2324], ["Ge", 0.5, 0.0, 0.2324], ["Ge", 0.75, 0.25, 0.2324], ["Ge", 0.5, 0.5, 0.2324], ["Ge", 0.75, 0.75, 0.2324], ["Ge", 0.125, 0.375, 0.1937], ["Ge", 0.375, 0.125, 0.1937], ["Ge", 0.125, 0.875, 0.1937], ["Ge", 0.375, 0.625, 0.1937], ["Ge", 0.625, 0.375, 0.1937], ["Ge", 0.875, 0.125, 0.1937], ["Ge", 0.625, 0.875, 0.1937], ["Ge", 0.875, 0.625, 0.1937], ["Ge", 0.0, 0.25, 0.155], ["Ge", 0.25, 0.0, 0.155], ["Ge", 0.0, 0.75, 0.155], ["Ge", 0.25, 0.5, 0.155], ["Ge", 0.5, 0.25, 0.155], ["Ge", 0.75, 0.0, 0.155], ["Ge", 0.5, 0.75, 0.155], ["Ge", 0.75, 0.5, 0.155], ["Ge", 0.125, 0.125, 0.1162], ["Ge", 0.375, 0.375, 0.1162], ["Ge", 0.125, 0.625, 0.1162], ["Ge", 0.375, 0.875, 0.1162], ["Ge", 0.625, 0.125, 0.1162], ["Ge", 0.875, 0.375, 0.1162], ["Ge", 0.625, 0.625, 0.1162], ["Ge", 0.875, 0.875, 0.1162], ["Ge", 0.0022, 0.001, 0.0779], ["Ge", 0.2598, 0.2458, 0.0769], ["Ge", 0.9976, 0.5057, 0.0758], ["Ge", 0.2477, 0.7522, 0.0759], ["Ge", 0.4989, 0.9992, 0.076], ["Ge", 0.7496, 0.2561, 0.0783], ["Ge", 0.5048, 0.4935, 0.0762], ["Ge", 0.7514, 0.7483, 0.0775], ["Ge", 0.1407, 0.3852, 0.0425], ["Ge", 0.3833, 0.1247, 0.0334], ["Ge", 0.1282, 0.888, 0.0359], ["Ge", 0.3818, 0.6258, 0.0402], ["Ge", 0.6369, 0.3733, 0.035], ["Ge", 0.8831, 0.1383, 0.0428], ["Ge", 0.6295, 0.8742, 0.0398], ["Ge", 0.874, 0.6343, 0.0347], ["Ge", 0.0271, 0.2525, 0.0064], ["Ge", 0.2369, 0.0225, 0.9922], ["Ge", 0.9619, 0.7998, 0.9982], ["Ge", 0.2569, 0.5059, 0.0006], ["Ge", 0.5609, 0.2116, 0.9947], ["Ge", 0.7569, 0.0152, 0.0069], ["Ge", 0.5194, 0.7294, 0.0012], ["Ge", 0.7288, 0.5291, 0.9947], ["O", 0.4011, 0.2804, 0.657], ["O", 0.987, 0.3273, 0.965], ["Ga", 0.1027, 0.0229, 0.6186], ["Ca", 0.7989, 0.4483, 0.6955], ["Ca", 0.8, 0.5994, 0.5341], ["Ga", 0.2179, 0.2027, 0.87], ["O", 0.4592, 0.8126, 0.5922], ["O", 0.1872, 0.8825, 0.8028], ["O", 0.6298, 0.045, 0.6558], ["O", 0.0467, 0.2589, 0.4815], ["Ca", 0.3444, 0.5133, 0.4562], ["Ca", 0.9031, 0.7437, 0.7256], ["O", 0.5533, 0.3164, 0.5891], ["Ca", 0.065, 0.6591, 0.462], ["O", 0.5631, 0.0392, 0.4254], ["O", 0.7139, 0.858, 0.8211], ["Ga", 0.4909, 0.0788, 0.7666], ["O", 0.0468, 0.9729, 0.6648], ["O", 0.3349, 0.377, 0.732], ["Ga", 0.0873, 0.8807, 0.7634], ["Ca", 0.7411, 0.0265, 0.4464], ["Ga", 0.4183, 0.3673, 0.6104], ["N", 0.406, 0.7924, 0.7086], ["Ca", 0.8175, 0.9984, 0.7732], ["Ca", 0.2003, 0.0892, 0.8004], ["Ca", 0.3509, 0.7829, 0.7922], ["O", 0.5212, 0.2812, 0.9518], ["O", 0.7964, 0.832, 0.4225], ["Ca", 0.4109, 0.993, 0.8616], ["N", 0.8641, 0.9246, 0.9814], ["O", 0.6289, 0.5689, 0.5605], ["O", 0.159, 0.5016, 0.4849], ["Ca", 0.3251, 0.2314, 0.9444], ["O", 0.1356, 0.1282, 0.4091], ["Ca", 0.6025, 0.7454, 0.8704], ["O", 0.2064, 0.7623, 0.6387], ["Ca", 0.6123, 0.4756, 0.8397], ["O", 0.2538, 0.0564, 0.6335], ["O", 0.2538, 0.6352, 0.5713], ["O", 0.2379, 0.678, 0.4296], ["O", 0.4202, 0.4018, 0.8166], ["O", 0.1697, 0.5984, 0.9733], ["O", 0.9903, 0.4762, 0.431], ["Ca", 0.6398, 0.1927, 0.9086], ["Ca", 0.6113, 0.8779, 0.6943], ["N", 0.6171, 0.2672, 0.8497], ["O", 0.0205, 0.1667, 0.6125], ["O", 0.9403, 0.0228, 0.4317], ["O", 0.858, 0.6502, 0.4775], ["Ga", 0.6155, 0.8117, 0.7848], ["Ca", 0.7721, 0.9868, 0.8646], ["Ca", 0.9187, 0.8984, 0.5437], ["O", 0.1535, 0.2618, 0.9115], ["O", 0.2097, 0.546, 0.8644], ["O", 0.9739, 0.4709, 0.8955], ["Ca", 0.2372, 0.777, 0.9575], ["Ca", 0.1536, 0.4615, 0.9254], ["O", 0.2867, 0.6113, 0.7665], ["O", 0.9811, 0.7071, 0.8616], ["Ca", 0.6487, 0.4861, 0.612], ["O", 0.755, 0.43, 0.5044], ["O", 0.9893, 0.7609, 0.9503], ["O", 0.84, 0.1234, 0.8221], ["N", 0.6093, 0.4996, 0.7179], ["O", 0.146, 0.2644, 0.829], ["O", 0.8203, 0.5383, 0.6385], ["Ca", 0.1086, 0.8698, 0.8648], ["Ca", 0.4373, 0.0665, 0.652], ["O", 0.6468, 0.1393, 0.7698], ["Ca", 0.9876, 0.1639, 0.7137], ["O", 0.4426, 0.8044, 0.9655], ["O", 0.7033, 0.7809, 0.7413], ["O", 0.406, 0.1242, 0.8084], ["N", 0.43, 0.1018, 0.719], ["Ga", 0.0474, 0.5646, 0.857], ["Ga", 0.905, 0.4425, 0.776], ["O", 0.238, 0.7678, 0.8995], ["Ga", 0.6727, 0.6122, 0.7466], ["O", 0.3767, 0.8764, 0.4093], ["O", 0.9356, 0.7565, 0.664], ["Ca", 0.4521, 0.4944, 0.7649], ["Ca", 0.2365, 0.4688, 0.5391], ["O", 0.9378, 0.8389, 0.7772], ["Ca", 0.2161, 0.0095, 0.7004], ["O", 0.8504, 0.2423, 0.9036], ["Ca", 0.6006, 0.9148, 0.9445], ["O", 0.5772, 0.6497, 0.7892], ["Ga", 0.4593, 0.2574, 0.837], ["O", 0.5245, 0.4731, 0.4341], ["O", 0.241, 0.3434, 0.4288], ["Ca", 0.6582, 0.8608, 0.5903], ["Ga", 0.8831, 0.375, 0.9291], ["O", 0.0799, 0.9286, 0.5804], ["O", 0.8033, 0.0231, 0.5941], ["O", 0.3784, 0.2191, 0.8808], ["O", 0.3188, 0.4211, 0.9633], ["Ga", 0.8288, 0.6978, 0.6293], ["O", 0.085, 0.4161, 0.6516], ["Ga", 0.7113, 0.2214, 0.8108], ["Ca", 0.6895, 0.1877, 0.6126], ["Ca", 0.8405, 0.9659, 0.6539], ["O", 0.0158, 0.4876, 0.8125], ["O", 0.4552, 0.525, 0.626], ["N", 0.6091, 0.6195, 0.9778], ["Ga", 0.2557, 0.6842, 0.722], ["Ga", 0.9089, 0.1367, 0.5746], ["O", 0.7738, 0.4776, 0.9482], ["O", 0.7696, 0.909, 0.4984], ["Ga", 0.8861, 0.8801, 0.932], ["Ca", 0.1922, 0.2541, 0.6349], ["Ga", 0.0887, 0.8097, 0.6685], ["Ca", 0.2249, 0.4412, 0.8099], ["O", 0.7725, 0.2864, 0.6628], ["Ga", 0.3421, 0.2362, 0.7093], ["O", 0.7809, 0.2581, 0.4376], ["Ca", 0.8493, 0.7007, 0.8161], ["O", 0.7965, 0.3659, 0.8043], ["O", 0.2106, 0.043, 0.8632], ["O", 0.4699, 0.5846, 0.8887], ["O", 0.4166, 0.7876, 0.848], ["O", 0.9425, 0.0955, 0.5282], ["O", 0.7505, 0.8202, 0.9111], ["N", 0.6594, 0.0972, 0.9754], ["N", 0.1279, 0.7905, 0.7199], ["O", 0.4107, 0.4962, 0.5152], ["O", 0.0897, 0.0411, 0.7504], ["O", 0.9527, 0.9747, 0.8977], ["Ca", 0.9203, 0.3583, 0.6245], ["Ca", 0.1984, 0.5554, 0.6256], ["Ca", 0.2456, 0.8262, 0.5816], ["Ca", 0.0593, 0.0572, 0.4785], ["O", 0.2811, 0.5779, 0.6853], ["Ca", 0.6724, 0.1676, 0.7038], ["O", 0.7349, 0.6088, 0.8591], ["Ga", 0.8586, 0.8107, 0.4707], ["O", 0.5851, 0.0036, 0.8917], ["Ca", 0.8654, 0.2694, 0.5021], ["Ca", 0.8456, 0.6367, 0.9075], ["O", 0.8279, 0.2787, 0.5753], ["Ga", 0.3374, 0.6691, 0.8759], ["Ca", 0.407, 0.7158, 0.6417], ["Ca", 0.0108, 0.1369, 0.9293], ["O", 0.0139, 0.8431, 0.4871], ["Ga", 0.1033, 0.38, 0.4567], ["Ca", 0.4447, 0.4616, 0.6844], ["O", 0.1812, 0.2145, 0.6982], ["O", 0.8378, 0.5833, 0.7579], ["O", 0.6643, 0.6251, 0.4042], ["Ca", 0.5787, 0.4054, 0.528], ["N", 0.3947, 0.8797, 0.6894], ["O", 0.8233, 0.0419, 0.7128], ["O", 0.4973, 0.9127, 0.7734], ["O", 0.1252, 0.1454, 0.9837], ["Ca", 0.7604, 0.4981, 0.4492], ["Ca", 0.145, 0.4208, 0.7085], ["O", 0.2704, 0.3747, 0.5933], ["Ca", 0.5011, 0.4863, 0.9406], ["O", 0.7038, 0.7935, 0.6474], ["Ca", 0.9416, 0.2908, 0.846], ["Ca", 0.4494, 0.6407, 0.5563], ["O", 0.9613, 0.3682, 0.7349], ["O", 0.8305, 0.7432, 0.5811]]}, "structure_after_r2scan": {"lattice_angstrom": [[11.361, 0.0, 0.0], [0.0, 11.361, 0.0], [0.0, 0.0, 36.658]], "sites_fractional": [["Ge", 0.0062, 0.031, 0.3889], ["Ge", 0.2183, 0.2386, 0.3895], ["Ge", 0.9539, 0.4476, 0.3817], ["Ge", 0.2748, 0.7632, 0.3916], ["Ge", 0.481, 0.9783, 0.3907], ["Ge", 0.7947, 0.2909, 0.388], ["Ge", 0.5332, 0.5221, 0.3855], ["Ge", 0.736, 0.7435, 0.3846], ["Ge", 0.1183, 0.3702, 0.3463], ["Ge", 0.3731, 0.1272, 0.3542], ["Ge", 0.1242, 0.876, 0.3549], ["Ge", 0.3791, 0.6288, 0.35], ["Ge", 0.6343, 0.3747, 0.3491], ["Ge", 0.8736, 0.1327, 0.3481], ["Ge", 0.6158, 0.8764, 0.3479], ["Ge", 0.8794, 0.6256, 0.3497], ["Ge", 0.9983, 0.2478, 0.3073], ["Ge", 0.2486, 0.0015, 0.3129], ["Ge", 0.0048, 0.7527, 0.3117], ["Ge", 0.2511, 0.5005, 0.3111], ["Ge", 0.5, 0.2493, 0.3122], ["Ge", 0.7482, 0.0004, 0.3107], ["Ge", 0.4992, 0.7487, 0.3087], ["Ge", 0.7522, 0.5031, 0.3095], ["Ge", 0.125, 0.125, 0.2712], ["Ge", 0.375, 0.375, 0.2712], ["Ge", 0.125, 0.625, 0.2712], ["Ge", 0.375, 0.875, 0.2712], ["Ge", 0.625, 0.125, 0.2712], ["Ge", 0.875, 0.375, 0.2712], ["Ge", 0.625, 0.625, 0.2712], ["Ge", 0.875, 0.875, 0.2712], ["Ge", 0.0, 0.0, 0.2324], ["Ge", 0.25, 0.25, 0.2324], ["Ge", 0.0, 0.5, 0.2324], ["Ge", 0.25, 0.75, 0.2324], ["Ge", 0.5, 0.0, 0.2324], ["Ge", 0.75, 0.25, 0.2324], ["Ge", 0.5, 0.5, 0.2324], ["Ge", 0.75, 0.75, 0.2324], ["Ge", 0.125, 0.375, 0.1937], ["Ge", 0.375, 0.125, 0.1937], ["Ge", 0.125, 0.875, 0.1937], ["Ge", 0.375, 0.625, 0.1937], ["Ge", 0.625, 0.375, 0.1937], ["Ge", 0.875, 0.125, 0.1937], ["Ge", 0.625, 0.875, 0.1937], ["Ge", 0.875, 0.625, 0.1937], ["Ge", 0.0, 0.25, 0.155], ["Ge", 0.25, 0.0, 0.155], ["Ge", 0.0, 0.75, 0.155], ["Ge", 0.25, 0.5, 0.155], ["Ge", 0.5, 0.25, 0.155], ["Ge", 0.75, 0.0, 0.155], ["Ge", 0.5, 0.75, 0.155], ["Ge", 0.75, 0.5, 0.155], ["Ge", 0.125, 0.125, 0.1162], ["Ge", 0.375, 0.375, 0.1162], ["Ge", 0.125, 0.625, 0.1162], ["Ge", 0.375, 0.875, 0.1162], ["Ge", 0.625, 0.125, 0.1162], ["Ge", 0.875, 0.375, 0.1162], ["Ge", 0.625, 0.625, 0.1162], ["Ge", 0.875, 0.875, 0.1162], ["Ge", 0.0005, 0.0008, 0.0777], ["Ge", 0.2582, 0.2473, 0.0768], ["Ge", 0.9955, 0.5068, 0.0759], ["Ge", 0.246, 0.7513, 0.0759], ["Ge", 0.4972, 0.9994, 0.0759], ["Ge", 0.7494, 0.2559, 0.078], ["Ge", 0.5033, 0.4926, 0.0761], ["Ge", 0.7493, 0.7483, 0.0771], ["Ge", 0.1336, 0.3823, 0.042], ["Ge", 0.3778, 0.1228, 0.0333], ["Ge", 0.123, 0.8839, 0.0355], ["Ge", 0.3757, 0.621, 0.0395], ["Ge", 0.6317, 0.3693, 0.034], ["Ge", 0.8774, 0.1337, 0.0416], ["Ge", 0.6237, 0.8715, 0.0389], ["Ge", 0.8692, 0.6318, 0.0334], ["Ge", 0.0223, 0.2478, 0.0056], ["Ge", 0.2312, 0.0187, 0.9929], ["Ge", 0.9553, 0.7983, 0.9969], ["Ge", 0.2476, 0.5014, 0.9994], ["Ge", 0.5531, 0.2074, 0.993], ["Ge", 0.75, 0.0118, 0.0055], ["Ge", 0.5118, 0.7245, 0.0001], ["Ge", 0.7204, 0.5262, 0.9942], ["O", 0.3795, 0.2775, 0.6576], ["O", 0.9797, 0.3199, 0.9637], ["Ga", 0.0824, 0.0188, 0.6136], ["Ca", 0.7778, 0.4256, 0.6925], ["Ca", 0.7662, 0.6151, 0.5276], ["Ga", 0.1992, 0.1887, 0.8684], ["O", 0.4357, 0.8246, 0.5808], ["O", 0.1637, 0.8712, 0.7995], ["O", 0.6101, 0.0284, 0.6552], ["O", 0.0299, 0.2542, 0.483], ["Ca", 0.3318, 0.5025, 0.4521], ["Ca", 0.8782, 0.7338, 0.7239], ["O", 0.5465, 0.3333, 0.5931], ["Ca", 0.0551, 0.6446, 0.4589], ["O", 0.5603, 0.0314, 0.4269], ["O", 0.6912, 0.8445, 0.8179], ["Ga", 0.4677, 0.0639, 0.7641], ["O", 0.0236, 0.969, 0.6594], ["O", 0.3045, 0.3664, 0.7327], ["Ga", 0.063, 0.8714, 0.7602], ["Ca", 0.731, 0.0051, 0.4497], ["Ga", 0.4036, 0.3659, 0.613], ["N", 0.3786, 0.7665, 0.6972], ["Ca", 0.7956, 0.9864, 0.7718], ["Ca", 0.181, 0.0764, 0.7979], ["Ca", 0.3278, 0.7724, 0.79], ["O", 0.5091, 0.2746, 0.9499], ["O", 0.7732, 0.824, 0.4244], ["Ca", 0.3914, 0.9815, 0.8613], ["N", 0.8593, 0.9235, 0.9795], ["O", 0.5961, 0.6039, 0.5591], ["O", 0.1516, 0.4921, 0.4842], ["Ca", 0.3123, 0.2245, 0.9428], ["O", 0.1225, 0.1251, 0.4074], ["Ca", 0.5833, 0.7399, 0.8701], ["O", 0.1694, 0.755, 0.6329], ["Ca", 0.5791, 0.4704, 0.842], ["O", 0.2342, 0.0489, 0.6286], ["O", 0.2562, 0.6364, 0.569], ["O", 0.2328, 0.6779, 0.4293], ["O", 0.396, 0.3873, 0.8162], ["O", 0.1605, 0.5916, 0.9713], ["O", 0.0003, 0.4683, 0.4277], ["Ca", 0.626, 0.1834, 0.9068], ["Ca", 0.5804, 0.8394, 0.6856], ["N", 0.5977, 0.2585, 0.8477], ["O", 0.001, 0.1598, 0.6043], ["O", 0.9221, 0.0208, 0.4288], ["O", 0.8501, 0.6218, 0.4709], ["Ga", 0.5941, 0.7963, 0.7812], ["Ca", 0.7557, 0.9704, 0.8628], ["Ca", 0.9025, 0.8804, 0.5417], ["O", 0.1389, 0.251, 0.9099], ["O", 0.1921, 0.5374, 0.8613], ["O", 0.9585, 0.4619, 0.8945], ["Ca", 0.2268, 0.7699, 0.956], ["Ca", 0.1369, 0.451, 0.9252], ["O", 0.2726, 0.6054, 0.7624], ["O", 0.9612, 0.6958, 0.8596], ["Ca", 0.6137, 0.5288, 0.6136], ["O", 0.7228, 0.433, 0.5055], ["O", 0.9796, 0.7553, 0.949], ["O", 0.8168, 0.1089, 0.8211], ["N", 0.5886, 0.4772, 0.7168], ["O", 0.1262, 0.2503, 0.8273], ["O", 0.8007, 0.5226, 0.6371], ["Ca", 0.0899, 0.8577, 0.8633], ["Ca", 0.4156, 0.0533, 0.6513], ["O", 0.6245, 0.1248, 0.768], ["Ca", 0.9637, 0.1555, 0.71], ["O", 0.4331, 0.7955, 0.9638], ["O", 0.676, 0.7622, 0.7366], ["O", 0.3876, 0.1084, 0.807], ["N", 0.3994, 0.0911, 0.7177], ["Ga", 0.0294, 0.5536, 0.8554], ["Ga", 0.886, 0.4314, 0.7739], ["O", 0.2223, 0.7578, 0.8981], ["Ga", 0.6523, 0.5929, 0.7445], ["O", 0.3768, 0.8718, 0.4081], ["O", 0.8969, 0.7626, 0.662], ["Ca", 0.4315, 0.4796, 0.765], ["Ca", 0.2342, 0.4671, 0.5378], ["O", 0.9148, 0.827, 0.7753], ["Ca", 0.1934, 0.9996, 0.6971], ["O", 0.8359, 0.2336, 0.9033], ["Ca", 0.59, 0.9079, 0.9445], ["O", 0.5597, 0.6333, 0.7873], ["Ga", 0.4401, 0.2423, 0.8354], ["O", 0.51, 0.4677, 0.4293], ["O", 0.2334, 0.3294, 0.4291], ["Ca", 0.6405, 0.8271, 0.5782], ["Ga", 0.8707, 0.3659, 0.9289], ["O", 0.0639, 0.9345, 0.5726], ["O", 0.7823, 0.0091, 0.5909], ["O", 0.3607, 0.201, 0.8792], ["O", 0.3069, 0.4136, 0.9622], ["Ga", 0.8108, 0.6821, 0.6267], ["O", 0.0627, 0.4045, 0.6453], ["Ga", 0.6904, 0.2091, 0.8089], ["Ca", 0.6699, 0.1819, 0.6111], ["Ca", 0.817, 0.966, 0.6517], ["O", 0.9957, 0.4757, 0.811], ["O", 0.4229, 0.5234, 0.6292], ["N", 0.6029, 0.6169, 0.9759], ["Ga", 0.2311, 0.6778, 0.7178], ["Ga", 0.8821, 0.1209, 0.5687], ["O", 0.7653, 0.4714, 0.9481], ["O", 0.7383, 0.8388, 0.5054], ["Ga", 0.8752, 0.8724, 0.9305], ["Ca", 0.173, 0.2462, 0.6301], ["Ga", 0.0583, 0.8043, 0.665], ["Ca", 0.2018, 0.4255, 0.8068], ["O", 0.7719, 0.2552, 0.6622], ["Ga", 0.3174, 0.2289, 0.7078], ["O", 0.7714, 0.2799, 0.4356], ["Ca", 0.8266, 0.6865, 0.8147], ["O", 0.7835, 0.3464, 0.8013], ["O", 0.192, 0.0294, 0.8605], ["O", 0.4512, 0.5723, 0.8877], ["O", 0.3978, 0.7736, 0.8457], ["O", 0.8923, 0.0795, 0.5202], ["O", 0.7386, 0.8131, 0.9096], ["N", 0.6504, 0.092, 0.9737], ["N", 0.1, 0.7833, 0.716], ["O", 0.4012, 0.4993, 0.5102], ["O", 0.0681, 0.0321, 0.7476], ["O", 0.9386, 0.967, 0.8955], ["Ca", 0.8978, 0.347, 0.619], ["Ca", 0.1802, 0.5479, 0.623], ["Ca", 0.2225, 0.8273, 0.5772], ["Ca", 0.0339, 0.0557, 0.4769], ["O", 0.2325, 0.561, 0.6836], ["Ca", 0.6532, 0.1481, 0.7029], ["O", 0.7121, 0.5997, 0.8589], ["Ga", 0.8397, 0.7813, 0.4695], ["O", 0.5699, 0.9905, 0.8902], ["Ca", 0.8444, 0.2774, 0.502], ["Ca", 0.8273, 0.6271, 0.9067], ["O", 0.8035, 0.2632, 0.57], ["Ga", 0.3183, 0.6566, 0.8741], ["Ca", 0.3869, 0.7164, 0.6275], ["Ca", 0.9959, 0.1269, 0.9295], ["O", 0.9888, 0.8311, 0.4847], ["Ga", 0.0955, 0.3684, 0.4566], ["Ca", 0.4099, 0.4676, 0.6864], ["O", 0.1585, 0.2052, 0.6936], ["O", 0.8169, 0.5721, 0.757], ["O", 0.6509, 0.621, 0.4013], ["Ca", 0.5575, 0.4133, 0.5333], ["N", 0.3649, 0.8632, 0.6817], ["O", 0.8068, 0.0288, 0.7119], ["O", 0.4753, 0.8968, 0.7695], ["O", 0.1211, 0.142, 0.9828], ["Ca", 0.7201, 0.4809, 0.4474], ["Ca", 0.1174, 0.4081, 0.7036], ["O", 0.2626, 0.3666, 0.5905], ["Ca", 0.4885, 0.4814, 0.9415], ["O", 0.6546, 0.7427, 0.6368], ["Ca", 0.9212, 0.2766, 0.8446], ["Ca", 0.4277, 0.6724, 0.5376], ["O", 0.9394, 0.3606, 0.7318], ["O", 0.8293, 0.7237, 0.5789]]}, "definitions": "The barrier for holes is the channel's valence edge less the insulator's, and that for electrons is the insulator's conduction edge less the channel's. By our own rule, the glass's valence edge passes over one filled level for every 20 anions, which in oxides usually puts it 0.2 to 0.7 eV under the highest, and with nitrogen can put it further. Its conduction edge passes over up to as many empty levels that are spread over fewer than ten atoms.", "run_times": ["r²SCAN and HSE06 on the channel's crystal in our DFT code (8 atoms): 44 s on 16 vCPUs (Intel Xeon).", "melt, quench and vibrations of the glass with PET-MAD, 6 runs (113 atoms): 1,853 to 2,839 s each on 4 vCPUs (AMD EPYC).", "r²SCAN relaxation of the glass in our DFT code, 6 runs (113 atoms): 197 to 545 s each on 16 vCPUs (AMD EPYC).", "levels of the glass in our DFT code, once with HSE06 and twice with dielectric-dependent PBE0, 6 runs (113 atoms): 411 to 790 s each on 16 vCPUs (AMD EPYC, Intel Xeon).", "melt and quench of the insulator on the channel with PET-MAD, 10 runs (250 atoms): 606 to 1,412 s each on 16 vCPUs (AMD EPYC, Intel Xeon).", "r²SCAN relaxation of the stack in our DFT code, 10 runs (250 atoms): 272 to 870 s each on 16 vCPUs (AMD EPYC)."]}